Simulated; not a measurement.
{"material": "amorphous SiO₂/largely crystalline HfO₂ with an oxide layer of 75% Ce and 25% Tc", "family": "dipole layers between amorphous silica and largely crystalline hafnia", "design": {"dopant": "Ce", "codopant": "Tc", "share": 25}, "added_cations_1e14_per_cm2": {"Ce": 5.44, "Tc": 1.81}, "method": "Learned potentials made this structure. NEP89 quenched the two films, and PET-MAD relaxed them, and then, with every mass set to 25 u, melted the middle of the stack at 5000 K, held it at 3200 K for 4.5 ps, cooled it to 1400 K in 9 ps and then to 100 K, and relaxed it. r²SCAN at 500 eV (PAW, Γ point, dipole correction) then relaxed it for up to 12 steps, towards 0.12 eV/Å. Atoms tagged 0 stayed where the potentials put them, and those tagged 2 moved as one body. The undoped stacks' and crystalline oxides' values were calculated beforehand in the DFT code, with the same PAW files. A threshold shift is the vacuum step of a blank, which is the same stack with a layer of HfO₂, less this stack's. In trials with Tc alone, no chain of bonds joined the silica to the hafnia in 8 of 11 cells. The shift of such a cell is that of two separate faces with the oxide between them, and not of a bonded gate stack.", "check_against_measurements": "This method missed its check: for six elements, differences between mean shifts were 0.32 V off, where 0.25 was allowed and predicting no change gives 0.44. That supports a large change's direction, and not its size. The other quantities are unchecked. No measured shift was compared for Ce. No measured shift was compared for Tc.", "limits": "There is no silicon channel, gate metal or fixed charge, and the layer was put at the interface by hand. The potentials have no explicit long-range electrostatics. PET-MAD's energies favour large dipoles more than r²SCAN's do, so it probably exaggerates differences between layers. The slab's free faces can set its gap. The melt's height is fixed by an assumed volume for each oxide, which the added thickness mostly repeats.", "note": "This is one small glass. Its step scatters from glass to glass by 0.6 to 1.2 V, depending on the layer, so only the mean of many is a prediction. A state's shares are as the DFT code divides it among the atoms, and another division would give other shares.", "zero_of_the_shifts": "The blank only adds HfO₂ to HfO₂, which should shift nothing, yet its vacuum step lies 0.26 ± 0.05 V from that of the stack with no layer, for an unknown cause. So the zero of these shifts is unsure by about that much, and those from the blank were mostly more negative than the measured ones.", "threshold_shift_of_all_cells_V": {"mean": -0.52, "standard_error": 0.061, "cells": 114, "mean_from_the_stack_with_no_layer": -0.253}, "r2SCAN": {"vacuum_step_hafnia_less_silica_eV": -0.42, "slab_gap_eV": 0.53, "highest_filled_state_shares": {"Si": 0.0, "O": 0.96, "Hf": 0.04, "Ce": 0.0, "Tc": 0.0}, "lowest_empty_state_shares": {"Si": 0.0, "O": 0.16, "Hf": 0.01, "Ce": 0.69, "Tc": 0.14}, "threshold_shift_V": -0.973, "largest_force_left_eV_per_angstrom": 1.318, "dopants": {"Ce": {"effective_coordination_number": 4.43, "oxygen_bond_angstrom": 2.2, "share_of_its_oxygens_on_Si": 0.19, "share_of_its_oxygens_on_Hf": 0.73}, "Tc": {"effective_coordination_number": 4.09, "oxygen_bond_angstrom": 1.74, "share_of_its_oxygens_on_Si": 0.0, "share_of_its_oxygens_on_Hf": 0.56}}, "Si_O_Si_bridges": 42, "oxygens_on_one_Si": 12, "O_O_bonds": 0}, "structure_from_the_learned_potentials": {"cell_angstrom": [10.5, 10.5, 30.0], "elements": "Si O O O O O O O O O Si Si O Si O O O O O Si O O Si Si Si O O Si O O O O O Si Si Si Si O O O Si O Si O O Si O Si O O O O O O O Si Si O O Si O Si Si O O Si O O O O O Si Hf Hf O Hf Hf O O O Hf O Hf O O O O O O O O O O O Hf Hf O O O O O O O O O O O Hf O O O Hf O Hf Hf O Hf O O Hf O Hf Hf O O Hf O O Hf O O Hf Hf O Hf O O O Hf O Hf O O Hf O O Ce O Ce O Ce Tc O Tc O O O O O Ce O O O O Ce O O O Ce O O", "tags": "010010000000111110100001100110100011110101010110101010110010011000011110111212122212222222211122112221121221121212111212122211122111212111121221111111111111111111111111111", "positions_angstrom": [[1.001, 0.464, 6.134], [0.612, 9.033, 9.988], [0.733, 9.462, 5.507], [10.414, 1.648, 5.792], [1.946, 9.937, 12.047], [9.079, 9.995, 8.471], [3.467, 5.588, 7.346], [7.79, 6.24, 5.146], [2.524, 7.428, 5.521], [0.857, 7.606, 7.458], [3.625, 1.691, 6.597], [9.263, 5.832, 5.728], [6.504, 4.131, 11.645], [1.906, 0.944, 12.618], [0.153, 3.062, 15.694], [9.946, 4.035, 18.498], [7.286, 6.646, 11.458], [1.061, 4.887, 7.695], [4.015, 3.878, 11.69], [0.24, 6.236, 8.088], [2.949, 3.075, 7.084], [9.174, 3.035, 7.825], [0.988, 7.881, 5.856], [7.696, 5.146, 11.149], [9.501, 2.14, 10.624], [4.939, 6.402, 5.197], [7.831, 2.153, 5.768], [5.386, 2.935, 11.31], [0.1, 6.134, 9.712], [4.55, 7.909, 7.278], [5.145, 2.338, 9.816], [6.599, 3.22, 7.825], [0.977, 0.293, 7.739], [2.572, 4.368, 7.958], [9.165, 2.529, 16.02], [0.089, 10.261, 9.031], [0.008, 4.954, 10.829], [7.353, 9.008, 10.318], [10.41, 6.859, 5.136], [5.312, 8.199, 11.997], [3.802, 6.824, 6.313], [8.03, 2.234, 9.918], [9.294, 2.764, 6.202], [7.88, 4.814, 9.562], [5.089, 1.95, 5.93], [6.359, 7.821, 10.858], [2.69, 3.986, 9.515], [7.906, 3.385, 8.802], [5.56, 1.84, 12.435], [3.947, 0.714, 7.831], [3.115, 1.164, 13.712], [9.305, 6.053, 7.352], [10.448, 0.982, 10.068], [6.349, 5.993, 7.308], [10.335, 3.479, 10.197], [2.503, 3.632, 11.079], [7.565, 9.588, 8.801], [6.233, 4.165, 5.371], [9.84, 9.614, 12.272], [6.339, 5.727, 5.701], [6.504, 0.295, 8.576], [5.019, 0.773, 9.162], [0.658, 8.927, 11.664], [2.498, 0.951, 5.686], [7.126, 8.416, 7.782], [6.422, 2.822, 6.238], [9.533, 4.225, 5.476], [9.21, 5.088, 11.815], [5.597, 7.174, 9.574], [2.075, 2.123, 11.468], [4.628, 10.407, 10.452], [5.906, 7.376, 8.013], [1.588, 8.848, 20.66], [6.421, 7.688, 15.746], [1.67, 10.239, 19.237], [8.82, 7.067, 24.435], [6.415, 4.161, 17.128], [1.817, 8.322, 22.851], [3.524, 9.528, 20.773], [1.82, 0.347, 23.046], [3.569, 9.734, 23.335], [5.319, 8.322, 22.853], [8.817, 0.525, 20.77], [0.072, 5.918, 24.859], [3.569, 3.111, 24.806], [8.82, 5.595, 23.049], [0.069, 8.357, 24.808], [5.318, 3.071, 22.85], [7.065, 3.11, 24.805], [7.069, 8.36, 24.811], [3.571, 0.671, 24.86], [0.655, 1.261, 13.619], [5.4, 9.952, 18.97], [7.25, 9.286, 16.585], [3.57, 4.482, 23.335], [0.069, 9.732, 23.337], [10.364, 9.599, 21.247], [1.21, 0.553, 16.374], [0.07, 3.109, 24.804], [7.068, 0.67, 24.864], [1.82, 3.072, 22.85], [2.334, 6.214, 16.547], [7.286, 9.752, 21.28], [3.57, 5.92, 24.862], [3.601, 1.444, 18.988], [8.818, 8.322, 22.853], [5.321, 0.346, 23.045], [9.176, 5.611, 17.378], [4.836, 4.629, 18.489], [5.318, 5.596, 23.046], [7.72, 1.928, 19.924], [7.069, 9.733, 23.339], [0.86, 7.476, 12.38], [1.821, 7.067, 24.433], [5.609, 5.155, 20.301], [4.868, 8.857, 14.906], [3.443, 7.94, 15.938], [8.818, 0.346, 23.05], [6.148, 6.984, 20.158], [5.32, 1.818, 24.433], [9.153, 6.819, 19.025], [8.819, 1.818, 24.435], [5.319, 7.068, 24.435], [7.068, 5.921, 24.859], [1.637, 7.026, 20.008], [1.899, 2.4, 14.953], [7.398, 4.544, 18.863], [0.07, 0.67, 24.86], [1.82, 1.819, 24.433], [10.171, 6.172, 15.697], [3.7, 4.885, 21.149], [8.778, 3.659, 20.184], [7.068, 4.483, 23.335], [10.474, 4.586, 21.186], [0.07, 4.483, 23.334], [7.078, 10.167, 13.202], [10.277, 1.965, 20.204], [3.322, 9.422, 17.489], [3.239, 4.617, 17.25], [1.822, 5.597, 23.043], [1.786, 5.177, 20.588], [3.565, 8.361, 24.805], [8.818, 3.072, 22.851], [8.865, 0.475, 13.347], [8.419, 1.609, 14.966], [8.312, 3.881, 16.318], [5.083, 10.206, 12.689], [4.923, 7.086, 16.857], [8.043, 7.882, 20.389], [8.625, 9.867, 19.165], [7.305, 0.482, 17.771], [0.403, 9.541, 16.056], [1.519, 8.56, 15.111], [3.69, 10.267, 19.032], [1.428, 4.76, 11.665], [0.058, 8.704, 17.455], [3.248, 6.759, 14.161], [2.077, 4.158, 18.928], [9.507, 9.655, 15.079], [1.114, 6.158, 14.201], [4.79, 4.353, 15.854], [9.085, 2.008, 12.145], [6.259, 2.19, 17.24], [9.357, 1.574, 17.364], [4.647, 5.163, 13.785], [6.198, 6.296, 14.208], [7.202, 4.489, 21.274], [2.403, 4.169, 14.249], [0.859, 2.196, 18.412], [2.58, 2.769, 16.8], [7.378, 6.165, 16.737]]}, "structure_after_r2SCAN": {"cell_angstrom": [10.5, 10.5, 30.0], "elements": "Si O O O O O O O O O Si Si O Si O O O O O Si O O Si Si Si O O Si O O O O O Si Si Si Si O O O Si O Si O O Si O Si O O O O O O O Si Si O O Si O Si Si O O Si O O O O O Si Hf Hf O Hf Hf O O O Hf O Hf O O O O O O O O O O O Hf Hf O O O O O O O O O O O Hf O O O Hf O Hf Hf O Hf O O Hf O Hf Hf O O Hf O O Hf O O Hf Hf O Hf O O O Hf O Hf O O Hf O O Ce O Ce O Ce Tc O Tc O O O O O Ce O O O O Ce O O O Ce O O", "tags": "010010000000111110100001100110100011110101010110101010110010011000011110111212122212222222211122112221121221121212111212122211122111212111121221111111111111111111111111111", "positions_angstrom": [[1.001, 0.464, 6.134], [0.657, 9.131, 9.997], [0.733, 9.462, 5.507], [10.414, 1.648, 5.792], [2.156, 10.125, 11.953], [9.079, 9.995, 8.471], [3.467, 5.588, 7.346], [7.79, 6.24, 5.146], [2.524, 7.428, 5.521], [0.857, 7.606, 7.458], [3.625, 1.691, 6.597], [9.263, 5.832, 5.728], [6.653, 4.166, 11.628], [2.09, 1.094, 12.594], [0.518, 3.806, 14.87], [10.58, 4.948, 18.25], [7.311, 6.64, 11.435], [1.061, 4.887, 7.695], [4.178, 3.936, 11.665], [0.24, 6.236, 8.088], [2.949, 3.075, 7.084], [9.174, 3.035, 7.825], [0.988, 7.881, 5.856], [7.822, 5.171, 11.096], [9.554, 2.218, 10.618], [4.939, 6.402, 5.197], [7.831, 2.153, 5.768], [5.511, 2.99, 11.291], [0.148, 6.19, 9.711], [4.55, 7.909, 7.278], [5.196, 2.354, 9.816], [6.599, 3.22, 7.825], [0.977, 0.293, 7.739], [2.572, 4.368, 7.958], [9.645, 3.385, 15.595], [0.085, 10.306, 9.022], [0.112, 5.012, 10.828], [7.351, 9.037, 10.339], [10.41, 6.859, 5.136], [5.377, 8.114, 12.044], [3.802, 6.824, 6.313], [8.057, 2.284, 9.96], [9.294, 2.764, 6.202], [7.931, 4.84, 9.513], [5.089, 1.95, 5.93], [6.389, 7.816, 10.837], [2.789, 4.066, 9.506], [7.906, 3.385, 8.802], [5.845, 1.835, 12.338], [3.947, 0.714, 7.831], [3.364, 1.445, 13.568], [9.305, 6.053, 7.352], [10.448, 1.046, 10.031], [6.349, 5.993, 7.308], [10.397, 3.547, 10.198], [2.658, 3.758, 11.068], [7.565, 9.588, 8.801], [6.233, 4.165, 5.371], [10.095, 9.838, 12.396], [6.339, 5.727, 5.701], [6.504, 0.295, 8.576], [5.034, 0.792, 9.146], [0.835, 9.136, 11.644], [2.498, 0.951, 5.686], [7.126, 8.416, 7.782], [6.422, 2.822, 6.238], [9.533, 4.225, 5.476], [9.31, 5.18, 11.795], [5.603, 7.175, 9.577], [2.143, 2.272, 11.437], [4.711, 10.432, 10.466], [5.906, 7.376, 8.013], [2.096, 9.728, 20.351], [6.921, 8.606, 15.48], [2.225, 11.209, 19.018], [9.338, 7.977, 24.09], [6.969, 5.212, 16.715], [2.335, 9.232, 22.506], [4.058, 10.441, 20.511], [2.338, 1.257, 22.701], [4.087, 10.644, 22.99], [5.837, 9.232, 22.508], [9.324, 1.44, 20.449], [0.59, 6.828, 24.514], [4.087, 4.021, 24.461], [9.338, 6.505, 22.704], [0.588, 9.267, 24.463], [5.836, 3.981, 22.504], [7.583, 4.02, 24.46], [7.587, 9.27, 24.465], [4.089, 1.581, 24.514], [0.9, 1.418, 13.668], [6.032, 11.024, 18.808], [7.361, 10.216, 16.555], [4.088, 5.392, 22.99], [0.588, 10.642, 22.992], [10.875, 10.482, 20.895], [1.674, 1.161, 16.296], [0.588, 4.019, 24.459], [7.586, 1.58, 24.519], [2.338, 3.982, 22.505], [2.811, 6.717, 16.604], [7.775, 10.673, 20.917], [4.088, 6.83, 24.517], [4.153, 2.302, 18.426], [9.337, 9.232, 22.508], [5.839, 1.256, 22.7], [9.737, 6.477, 17.207], [5.434, 5.406, 18.221], [5.836, 6.506, 22.701], [8.273, 2.878, 19.606], [7.587, 10.643, 22.994], [1.097, 7.693, 12.306], [2.339, 7.977, 24.088], [6.084, 6.081, 20.024], [5.056, 9.41, 14.713], [3.848, 8.371, 15.95], [9.336, 1.256, 22.705], [6.598, 7.9, 19.774], [5.838, 2.728, 24.088], [9.726, 7.77, 18.766], [9.337, 2.728, 24.09], [5.837, 7.978, 24.09], [7.586, 6.831, 24.514], [2.206, 7.884, 19.76], [2.296, 2.936, 14.681], [8.061, 5.498, 18.443], [0.588, 1.58, 24.515], [2.339, 2.729, 24.088], [10.803, 6.979, 15.58], [4.216, 5.809, 20.838], [9.322, 4.585, 19.88], [7.586, 5.393, 22.989], [10.978, 5.525, 20.874], [0.588, 5.393, 22.989], [7.452, 10.16, 13.458], [10.792, 2.889, 20.068], [3.93, 9.978, 17.509], [3.794, 5.112, 17.083], [2.34, 6.507, 22.698], [2.293, 6.008, 20.262], [4.084, 9.271, 24.46], [9.337, 3.982, 22.506], [9.164, 0.701, 13.508], [8.776, 2.205, 14.902], [8.863, 4.781, 15.889], [5.289, 10.292, 12.638], [5.485, 7.692, 16.596], [8.502, 8.839, 20.03], [9.194, 10.834, 18.809], [7.885, 1.528, 17.398], [0.956, 10.113, 16.002], [2.021, 9.218, 14.98], [4.323, 11.14, 18.817], [1.552, 4.872, 11.632], [0.95, 9.38, 17.51], [3.548, 7.244, 14.172], [2.692, 4.737, 18.788], [9.882, 10.202, 15.344], [1.474, 6.361, 13.976], [5.221, 5.03, 15.571], [9.219, 2.102, 12.156], [6.84, 3.243, 16.928], [10.014, 2.646, 17.018], [5.112, 5.94, 13.499], [6.69, 6.867, 14.178], [7.73, 5.454, 20.901], [2.936, 4.612, 13.935], [1.403, 2.881, 18.287], [2.827, 3.45, 16.49], [8.046, 7.178, 16.398]]}, "run_times": ["melt and quench of 2 cells with the learned potential PET-MAD, 64 runs (171 atoms): 2,659 to 7,281 s each on 4 vCPUs (AMD EPYC, Intel Xeon).", "r²SCAN relaxation, 127 runs (171 atoms): 703 to 15,956 s each on 16 vCPUs (AMD EPYC, Intel Xeon).", "HSE06 single point, 4 runs (171 atoms): 905 to 3,491 s each on 16 vCPUs (AMD EPYC, Intel Xeon).", "r²SCAN relaxation, with no result as it passed its time limit: 21,604 s on 16 vCPUs (AMD EPYC)."]}